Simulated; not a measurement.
{"formula": "Rh2PdSn2", "space_group": "P4/mbm", "property": "band gap", "method": {"name": "HSE06, without phonons or spin–orbit coupling", "program": "dft", "known_error": "In our tests HSE06 closed several narrow gaps, of up to 0.3 eV, and an optical one of 0.75 eV. A zero can also be false where the real crystal has a lower symmetry."}, "values": {"band_gap_eV": 0.0, "band_gap_with_spin_orbit_eV": null}, "structure": {"cell": {"a": 7.512, "c": 3.044}, "sites": [["Rh", "4g", 0.1389, 0.6389, 0], ["Pd", "2b", 0, 0, 0.5], ["Sn", "4h", 0.3416, 0.8416, 0.5]], "relaxed_in": "r²SCAN", "starting_structure": "a calculated one from the Alexandria database"}, "ground_state": {"method": "r²SCAN", "program": "dft", "energy_above_hull_meV_per_atom": 95, "band_gap_eV": 0.0, "band_gap_with_spin_orbit_eV": 0.0, "magnetic_order": "none"}, "notes_on_the_results": {"notes": ["HSE06 with spin–orbit coupling wasn't run, since so plain a metal would have no gap with it either."]}, "run_times": {"this_property": ["HSE06 single point with band energies (10 atoms, 108 k-points, bands at 10 k-points): 19 s on 16 vCPUs (AMD EPYC)."]}}